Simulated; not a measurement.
{"formula": "Ba2LaInO5", "space_group": "Cmc2_1", "property": "infrared spectrum", "method": {"name": "r²SCAN, from the harmonic vibrations at Γ and the Born charges", "program": "dft", "known_error": "In our tests of r²SCAN on 200 measured infrared and Raman lines of 41 crystals, half of the frequencies were within 1.6% and nine in ten within 7%, soft ones worst, but no intensity was compared with a measurement."}, "notes": ["By symmetry, the optical modes are 9A2, seen in Raman spectra alone; and 17A1 + 8B1 + 17B2, seen in both Raman and infrared spectra.", "Only a few kinds of bond are examined in naming a mode's motion, so it may also stretch others.", "The lines are at their harmonic, transverse frequencies. Stability away from Γ wasn't calculated. Intensities are areas, averaged over directions and for a mole of the formula as it's written. A relative one has the largest as 100, and is null where symmetry forbids the line. Brackets give the direction of the field that is absorbed. Only the main shares of the kinetic energy are given.", "The remaining notes are on the crystal's structure and ground state.", "The gap in r²SCAN is typically 20 to 30% too narrow, by our tests."], "caution": "Some of these results are doubtful; see the notes after them.", "values": {"infrared_active_lines": 42, "strongest_line_cm-1": 201, "its_intensity_km_per_mol": 810, "total_intensity_km_per_mol": 6713, "highest_polar_longitudinal_frequency_cm-1": 558, "lines": [{"frequency_cm-1": 46, "symmetry": "A2", "relative_intensity": null, "raman_active": true, "kinetic_energy": "La 47%, Ba 29%"}, {"frequency_cm-1": 51, "symmetry": "A1 (∥ c)", "relative_intensity": 0, "raman_active": true, "kinetic_energy": "Ba 59%, La 19%"}, {"frequency_cm-1": 53, "symmetry": "A2", "relative_intensity": null, "raman_active": true, "kinetic_energy": "Ba 95%"}, {"frequency_cm-1": 66, "symmetry": "A1 (∥ c)", "relative_intensity": 1, "raman_active": true, "kinetic_energy": "In 42%, Ba 26%, La 25%"}, {"frequency_cm-1": 69, "symmetry": "B1 (∥ a)", "relative_intensity": 3, "raman_active": true, "kinetic_energy": "Ba 48%, La 41%"}, {"frequency_cm-1": 72, "symmetry": "B2 (∥ b)", "relative_intensity": 0, "raman_active": true, "kinetic_energy": "Ba 55%, La 29%"}, {"frequency_cm-1": 72, "symmetry": "B1 (∥ a)", "relative_intensity": 0, "raman_active": true, "kinetic_energy": "Ba 96%"}, {"frequency_cm-1": 80, "symmetry": "A2", "relative_intensity": null, "raman_active": true, "kinetic_energy": "Ba 71%, La 17%"}, {"frequency_cm-1": 82, "symmetry": "A1 (∥ c)", "relative_intensity": 0, "raman_active": true, "kinetic_energy": "Ba 82%"}, {"frequency_cm-1": 92, "symmetry": "B2 (∥ b)", "relative_intensity": 2, "raman_active": true, "kinetic_energy": "La 39%, Ba 37%"}, {"frequency_cm-1": 101, "symmetry": "B2 (∥ b)", "relative_intensity": 0, "raman_active": true, "kinetic_energy": "Ba 61%, In 29%"}, {"frequency_cm-1": 104, "symmetry": "B2 (∥ b)", "relative_intensity": 0, "raman_active": true, "kinetic_energy": "Ba 50%, In 37%"}, {"frequency_cm-1": 110, "symmetry": "A2", "relative_intensity": null, "raman_active": true, "kinetic_energy": "In 59%, La 30%"}, {"frequency_cm-1": 112, "symmetry": "B1 (∥ a)", "relative_intensity": 10, "raman_active": true, "kinetic_energy": "In 58%, La 25%"}, {"frequency_cm-1": 116, "symmetry": "A1 (∥ c)", "relative_intensity": 25, "raman_active": true, "kinetic_energy": "Ba 37%, In 34%, O 21%"}, {"frequency_cm-1": 125, "symmetry": "B2 (∥ b)", "relative_intensity": 4, "raman_active": true, "kinetic_energy": "Ba 68%, La 22%"}, {"frequency_cm-1": 128, "symmetry": "A1 (∥ c)", "relative_intensity": 0, "raman_active": true, "kinetic_energy": "Ba 49%, O 23%, La 21%"}, {"frequency_cm-1": 143, "symmetry": "B2 (∥ b)", "relative_intensity": 20, "raman_active": true, "kinetic_energy": "Ba 35%, In 33%, O 18%"}, {"frequency_cm-1": 146, "symmetry": "A1 (∥ c)", "relative_intensity": 16, "raman_active": true, "kinetic_energy": "Ba 58%, La 24%, O 17%"}, {"frequency_cm-1": 181, "symmetry": "B2 (∥ b)", "relative_intensity": 6, "raman_active": true, "kinetic_energy": "Ba 35%, In 24%, La 21%"}, {"frequency_cm-1": 184, "symmetry": "A1 (∥ c)", "relative_intensity": 0, "raman_active": true, "kinetic_energy": "In 42%, La 27%, Ba 17%"}, {"frequency_cm-1": 186, "symmetry": "A2", "relative_intensity": null, "raman_active": true, "kinetic_energy": "O 92%"}, {"frequency_cm-1": 187, "symmetry": "B1 (∥ a)", "relative_intensity": 52, "raman_active": true, "kinetic_energy": "O 89%"}, {"frequency_cm-1": 194, "symmetry": "A1 (∥ c)", "relative_intensity": 4, "raman_active": true, "kinetic_energy": "O 83%"}, {"frequency_cm-1": 201, "symmetry": "B2 (∥ b)", "relative_intensity": 100, "raman_active": true, "kinetic_energy": "O 68%, La 27%"}, {"frequency_cm-1": 212, "symmetry": "A1 (∥ c)", "relative_intensity": 6, "raman_active": true, "kinetic_energy": "O 74%"}, {"frequency_cm-1": 224, "symmetry": "B2 (∥ b)", "relative_intensity": 17, "raman_active": true, "kinetic_energy": "O 90%"}, {"frequency_cm-1": 224, "symmetry": "B1 (∥ a)", "relative_intensity": 95, "raman_active": true, "kinetic_energy": "O 94%"}, {"frequency_cm-1": 230, "symmetry": "A2", "relative_intensity": null, "raman_active": true, "kinetic_energy": "O 93%"}, {"frequency_cm-1": 246, "symmetry": "A1 (∥ c)", "relative_intensity": 98, "raman_active": true, "kinetic_energy": "O 77%, La 18%"}, {"frequency_cm-1": 249, "symmetry": "B1 (∥ a)", "relative_intensity": 83, "raman_active": true, "kinetic_energy": "O 95%"}, {"frequency_cm-1": 250, "symmetry": "A2", "relative_intensity": null, "raman_active": true, "kinetic_energy": "O 96%"}, {"frequency_cm-1": 259, "symmetry": "B2 (∥ b)", "relative_intensity": 96, "raman_active": true, "kinetic_energy": "O 93%"}, {"frequency_cm-1": 267, "symmetry": "A1 (∥ c)", "relative_intensity": 0, "raman_active": true, "kinetic_energy": "O 91%"}, {"frequency_cm-1": 286, "symmetry": "A2", "relative_intensity": null, "raman_active": true, "kinetic_energy": "O 97%"}, {"frequency_cm-1": 291, "symmetry": "B1 (∥ a)", "relative_intensity": 22, "raman_active": true, "kinetic_energy": "O 98%"}, {"frequency_cm-1": 309, "symmetry": "B2 (∥ b)", "relative_intensity": 4, "raman_active": true, "kinetic_energy": "O 98%"}, {"frequency_cm-1": 326, "symmetry": "A1 (∥ c)", "relative_intensity": 10, "raman_active": true, "kinetic_energy": "O 94%"}, {"frequency_cm-1": 336, "symmetry": "B2 (∥ b)", "relative_intensity": 12, "raman_active": true, "kinetic_energy": "O 93%"}, {"frequency_cm-1": 338, "symmetry": "A1 (∥ c)", "relative_intensity": 31, "raman_active": true, "kinetic_energy": "O 81%, In 18%"}, {"frequency_cm-1": 342, "symmetry": "B2 (∥ b)", "relative_intensity": 32, "raman_active": true, "kinetic_energy": "O 93%"}, {"frequency_cm-1": 378, "symmetry": "A1 (∥ c)", "relative_intensity": 9, "raman_active": true, "kinetic_energy": "O 99%"}, {"frequency_cm-1": 425, "symmetry": "A1 (∥ c)", "relative_intensity": 2, "raman_active": true, "kinetic_energy": "O 99%"}, {"frequency_cm-1": 428, "symmetry": "B2 (∥ b)", "relative_intensity": 0, "raman_active": true, "kinetic_energy": "O 92%"}, {"frequency_cm-1": 446, "symmetry": "B2 (∥ b)", "relative_intensity": 0, "raman_active": true, "kinetic_energy": "O 94%"}, {"frequency_cm-1": 481, "symmetry": "A1 (∥ c)", "relative_intensity": 12, "raman_active": true, "kinetic_energy": "O 95%", "motion": "stretches In–O"}, {"frequency_cm-1": 500, "symmetry": "B2 (∥ b)", "relative_intensity": 5, "raman_active": true, "kinetic_energy": "O 96%", "motion": "stretches In–O"}, {"frequency_cm-1": 500, "symmetry": "B1 (∥ a)", "relative_intensity": 39, "raman_active": true, "kinetic_energy": "O 92%", "motion": "stretches In–O"}, {"frequency_cm-1": 500, "symmetry": "A2", "relative_intensity": null, "raman_active": true, "kinetic_energy": "O 92%", "motion": "stretches In–O"}, {"frequency_cm-1": 523, "symmetry": "A1 (∥ c)", "relative_intensity": 4, "raman_active": true, "kinetic_energy": "O 98%", "motion": "stretches In–O"}, {"frequency_cm-1": 541, "symmetry": "B2 (∥ b)", "relative_intensity": 5, "raman_active": true, "kinetic_energy": "O 92%", "motion": "stretches In–O"}]}, "structure": {"cell": {"a": 3.704, "b": 14.863, "c": 11.48}, "sites": [["Ba", "4a", 0, 0.1029, 0], ["Ba", "4a", 0, 0.1366, 0.3992], ["La", "4a", 0, 0.2174, 0.6815], ["In", "4a", 0, 0.4775, 0.2341], ["O", "4a", 0, 0.0491, 0.6519], ["O", "4a", 0, 0.2786, 0.043], ["O", "4a", 0, 0.3267, 0.3053], ["O", "4a", 0, 0.3774, 0.6946], ["O", "4a", 0, 0.4903, 0.91]], "relaxed_in": "r²SCAN", "starting_structure": "a calculated one from the Alexandria database"}, "ground_state": {"method": "r²SCAN", "program": "dft", "energy_above_hull_meV_per_atom": 53, "magnetic_order": "none"}, "notes_on_the_results": {"notes": ["The second strongest line, at 246 cm⁻¹, is 98% as strong as the strongest, so a small error could make them change places.", "The Born charges, as means over directions and each element's atoms, are 2.65 for Ba, 4.03 for La, 3.09 for In and −2.49 for O. A line's dipole needn't follow from the mean Born charges, since their principal values run from 3.24 to 4.65 for La and from −3.37 to −1.80 for O."]}, "run_times": {"this_property": ["r²SCAN DFPT Γ-point phonons, permittivity and Born charges with their ground state (18 atoms, 48 k-points, further k-points of its own for the field's response): 40 s on 16 vCPUs (AMD EPYC)."]}}